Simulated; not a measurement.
{"formula": "Cu9SbAs2S12", "space_group": "I-42m", "property": "lattice thermal conductivity", "of": {"temperature_K": 300}, "method": {"name": "the phonons' Boltzmann equation with three-phonon, four-phonon and isotope scattering but none by electrons, and wave-like tunnelling between branches, on forces from r²SCAN", "program": "The DFT code, phono3py 4.13 and FourPhonon 1.3, with our own scripts for the force constants", "known_error": "In our test of r²SCAN near 300 K on 44 crystals that are bonded in three dimensions, it lay typically 13% above single crystals' measured values and 50% above polycrystals', and one in ten was off by a factor of 2. None of those was a metal or a magnet, or held hydrogen."}, "notes": ["Sb and As are ordered here on sites with like surroundings, over which a real sample may mix them at random. The conductivity is the ordered model's. Scattering by disorder is left out, so the disordered alloy's may be several times lower, above all where it mixes unlike masses.", "The conductivity is a mean over directions, for the perfect lattice as it is at 0 K, whether or not that survives to this temperature.", "The force constants were fitted to the forces in 58 randomly displaced supercells, without the long-range forces of Born charges, which need a gap.", "In r²SCAN the crystal has no gap, or one of under 0.1 eV. Heat that electrons carry, which is most of a good metal's, is left out, and so is their scattering of phonons. In our test, InAs, InSb and black phosphorus, whose calculated gaps are under 0.1 eV, came within 13% of their measured conductivities. Cu, TiC and θ-TaN came within 15% of the lattice's part in published calculations that have that scattering, but W was 4 times as high. Al was about 2 to 3.5 times as high as published even without it. TiN, HfN, TaC and NbC, which were checked for their high values, were 4 to 9 times as high as published lattice parts.", "The strongest bonds set the cubic forces' share, which says little of a loosely held atom.", "The carriers' medians are weighted by the heat that each mode carries, and that of the free path needn't be the product of the other two. These medians follow whichever modes still carry the heat, so more scattering can raise them.", "Branches are counted from the lowest at each wavevector.", "The phonons' mesh has 294 wavevectors, and a listed mode's share of the heat is that of all its equivalent wavevectors together. The modes nearest Γ also stand for the longer waves that the mesh misses, so their shares, and those of the lowest frequencies, depend on the mesh.", "Tunnelling between branches is in the conductivity, and is left out of the shares of the heat and of the medians.", "This cell is nearly made up of copies of a smaller one, whose branches it folds together, so tunnelling's share isn't settled. In our test, on structures that a learned potential relaxed and with its forces, practically pure MgO, Si and AlN in cells of 16 to 64 atoms got 11 to 25% less conductivity than in their own cells, and up to 22% of it counted as tunnelling, against under 1%.", "An element's sites are numbered in the order in which the structure lists them.", "The heat capacity and the diffusivity too are the vibrations' alone.", "The supercells' electrons are smeared by 0.2 eV, which weakens any anomaly that comes from the Fermi surface.", "Wavevectors q are in the reciprocal axes of the conventional cell.", "The values leave out spin–orbit coupling.", "The remaining notes are on the crystal's structure and ground state.", "r²SCAN puts Cu's and Ag's filled d levels too high, so such a compound's gap is typically 0.6 to 1.1 eV too narrow, and can close."], "values": {"conductivity_W_per_m_K": 4.7, "conductivity_by_axis_W_per_m_K": {"a": 5.0, "b": 5.0, "c": 4.1}, "isotopically_pure_conductivity_W_per_m_K": 4.7, "conductivity_in_100_nm_grains_W_per_m_K": 2.6, "conductivity_by_axis_within_one_100_nm_grain_W_per_m_K": {"a": 2.9, "b": 2.9, "c": 2.1}, "frequency_below_which_heat_is_carried_in_100_nm_grains_cm-1": {"50%": 48, "90%": 93}, "percent_of_heat_by_the_lowest_three_branches_in_100_nm_grains": 57, "lattice_thermal_diffusivity_mm2_per_s": 2.3, "isochoric_heat_capacity_MJ_per_m3_K": 2.05, "heat_carriers": {"median_free_path_nm": 98, "median_speed_km_per_s": 2.7, "median_lifetime_ps": 33, "percent_of_heat_capacity_that_carries_half_the_heat": 0.43}, "frequency_below_which_heat_is_carried_cm-1": {"50%": 42, "90%": 71}, "percent_of_heat_by_frequency_cm-1": {"0 to 20": 9, "20 to 30": 23, "30 to 40": 13, "40 to 50": 26, "50 to 60": 9, "60 to 70": 9, "70 to 80": 2, "80 to 90": 1, "90 to 100": 2, "over 100": 5}, "percent_of_heat_by_branch": {"1": 27, "2": 21, "3": 21, "4": 11, "5": 4, "6": 1, "7 to 72": 14}, "modes_that_carry_the_most_heat": [{"branch": 1, "at": "q = (1/7, 0, 1/3)", "equivalent_wavevectors": 8, "frequency_cm-1": 24, "speed_km_per_s": 3.0, "lifetime_ps": 65, "percent_of_heat": 6.9}, {"branch": 4, "at": "q = (1/7, 0, 1/3)", "equivalent_wavevectors": 8, "frequency_cm-1": 48, "speed_km_per_s": 4.7, "lifetime_ps": 26, "percent_of_heat": 6.5}, {"branch": 3, "at": "q = (1/7, 0, 0)", "equivalent_wavevectors": 4, "frequency_cm-1": 42, "speed_km_per_s": 4.5, "lifetime_ps": 44, "percent_of_heat": 5.9}, {"branch": 3, "at": "q = (0, 0, 1/3)", "equivalent_wavevectors": 2, "frequency_cm-1": 17, "speed_km_per_s": 4.8, "lifetime_ps": 270, "percent_of_heat": 5.6}, {"branch": 2, "at": "q = (1/7, 0, 1/3)", "equivalent_wavevectors": 8, "frequency_cm-1": 29, "speed_km_per_s": 2.8, "lifetime_ps": 41, "percent_of_heat": 3.7}, {"branch": 1, "at": "q = (1/7, 0, 2/3)", "equivalent_wavevectors": 8, "frequency_cm-1": 23, "speed_km_per_s": 2.1, "lifetime_ps": 75, "percent_of_heat": 3.0}, {"branch": 1, "at": "q = (1/7, 0, 0)", "equivalent_wavevectors": 4, "frequency_cm-1": 27, "speed_km_per_s": 2.8, "lifetime_ps": 52, "percent_of_heat": 2.8}, {"branch": 2, "at": "q = (1/7, 1/7, 1/3)", "equivalent_wavevectors": 8, "frequency_cm-1": 36, "speed_km_per_s": 2.8, "lifetime_ps": 37, "percent_of_heat": 2.5}], "heat_capacity_weighted_anharmonic_linewidth_percent_of_frequency": 3.1, "cubic_forces_at_classical_thermal_displacements_percent_of_harmonic": 24, "four_phonon_percent_of_heat_carrying_phonons_scattering": 15, "tunnelling_percent_of_conductivity": null}, "structure": {"cell": {"a": 5.295, "c": 31.734}, "sites": [["Cu", "2a", 0, 0, 0], ["Cu", "4d", 0, 0.5, 0.25], ["Cu", "4e", 0, 0, 0.3316], ["Cu", "8h", 0, 0.5, 0.0864], ["Sb", "2b", 0, 0, 0.5], ["As", "4e", 0, 0, 0.1679], ["S", "8i", 0.2394, 0.2394, 0.0452], ["S", "8i", 0.2461, 0.2461, 0.2094], ["S", "8i", 0.2514, 0.2514, 0.3732]], "relaxed_in": "r²SCAN", "starting_structure": "a calculated one from the Materials Project"}, "ground_state": {"method": "r²SCAN", "program": "dft", "energy_above_hull_meV_per_atom": 22, "magnetic_order": "none"}, "notes_on_the_results": {"notes": ["The conductivity would be 17% higher without four-phonon scattering, and unchanged in the relaxation-time approximation.", "Our own correction for the longest sound waves, which phono3py's mesh samples poorly, gives 10% of the conductivity.", "The grains' walls are taken to scatter every phonon. The conductivity in grains includes 0.32 W/(m K) of tunnelling, which was calculated again with the walls' scattering added to the modes' widths. The values by axis within one grain include tunnelling.", "Tunnelling isn't calculated again for the mean values without four-phonon scattering and with one isotope of each element, but is held at 0.32 W/(m K).", "By the fitted force constants, the lowest optical mode at Γ is 52 cm⁻¹, moving the atoms mostly perpendicular to c, with 62% of its kinetic energy on Cu (47% on Cu4) and 27% on S (15% on S3); and the lowest mode of the waves that double the cell, at the zone-boundary point q = (0, 0, 1), is 31 cm⁻¹, moving the atoms mostly perpendicular to c, with 52% of its kinetic energy on Cu (21% on Cu2 and 17% on Cu4), 31% on S (18% on S2 and 11% on S3) and 16% on As. Under 40 cm⁻¹ the fit can be off by tens of cm⁻¹, and can hide a weak instability. A mode can be low because its atoms are heavy, so these shares needn't show which atom is held most loosely.", "A separate calculation of its harmonic spectrum, by frozen waves, found no imaginary mode at its own wavevectors."]}, "run_times": {"this_property": ["Drawing of randomly displaced supercells: 2 s on 4 vCPUs (AMD EPYC).", "r²SCAN single point, 62 runs: from 33 s (72 atoms, 16 k-points) to 3.1 min (120 atoms, 3×3×3 k-mesh) on 16 vCPUs (AMD EPYC), summing to 75 min.", "phono3py and FourPhonon, phonon Boltzmann transport with three-phonon scattering and randomly sampled four-phonon processes, after a fit of force constants to given forces (24 atoms, 294 three-phonon q-points): 8.0 min on 16 vCPUs (AMD EPYC).", "Together these used 22 vCPU-hours."]}}